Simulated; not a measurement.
{"material": "amorphous Ge₄₈Se₃₂Te₂₀", "family": "selector and phase-change alloys", "design": {"base": "Ge", "second": "Te", "second_percent": 20, "third": "Se", "third_percent": 32, "fourth": null, "fourth_percent": 0}, "nominal_atomic_percent": {"Ge": 48.0, "Se": 32.0, "Te": 20.0}, "method": "A learned potential (a NEP) cooled 6 melts of about 100 atoms (starting temperature 1200 K) at 0.7 to 2.1 K/ps, under 0.3 GPa, and another, PET-MAD, annealed them. r²SCAN+rVV10 then relaxed each glass's atoms and volume at 0 K. The melts were cooled under a load, which was chosen to bring six trial glasses near their measured densities. So fast a quench leaves more disorder than a real glass has, and the composition may really crystallise or unmix. VASP then calculated the cells in r²SCAN+rVV10 at one k-point, without spin. A cell counts as relaxed if no force is over 0.15 eV/Å. A learned potential proposes how the ions follow a strain or a field, and directions in which it slides are pinned. That can leave one cell's modulus a fifth too high. The moduli are Voigt's averages, an upper bound. Neighbours are counted within 0.4 Å of the sum of their covalent radii but not across four-membered rings, and their means are over the atoms. The mean bond length averages each kind of bond's median. The formation energy is from the elements' crystals and molecules, whose runs had their own cutoff and k-meshes, with no correction. The electrons' responses are plain r²SCAN's. The spectrum is of independent electrons on a finer mesh, with the empty bands raised by HSE06's shift. Tauc's line is fitted where α is 100,000 to 400,000 per cm. The index is at 1550 nm, from that spectrum alone. The index leaves out the defects' absorption, below the Tauc gap or under 0.25 eV in r²SCAN. A nearly gapless cell's index can be a fifth from the others'.", "check_against_measurements": {"summary": "Against measurements on chalcogenide films and glasses, this method's mean error, and its root-mean-square error in a change, were: density 3% low and 4% (32 cases, and 1 with no value); Young's modulus 14% low and 20% (32 cases); index 7% high and 11% (18 cases); dielectric constant κ 4% high and 24% (8 cases, and 2 with no value); Tauc gap 22% low and 29% (27 cases). Over amorphous materials of all sorts, they were 1% high and 2% for 50 bond lengths, and 1% high and 13% for 53 coordination numbers. Between like materials the Tauc gap did no better than predicting no change. There were too few cases to judge dielectric constant κ. No formation energy or thermal conductivity was compared.", "properties": {"density": {"bar": "met", "least_change_taken_as_resolved": "10%"}, "Young's modulus": {"bar": "missed, with an error in a change of 20%, against a bar of 13% and 44% for predicting no change", "least_change_taken_as_resolved": "22%"}, "refractive index": {"bar": "missed, with an error in a change of 11%, against a bar of 3.5% and 22% for predicting no change", "least_change_taken_as_resolved": "13%"}, "mean bond length": {"bar": "missed, with an error in a change of 2.7% among films, against a bar of 2% and 22% for predicting no change", "least_change_taken_as_resolved": "4%"}, "mean coordination number": {"bar": "missed, with an error in a change of 13% (15% among films), against a bar of 10% and 69% for predicting no change", "least_change_taken_as_resolved": "17%"}}, "failed": {"Tauc gap, between like materials": "an error in a change of 29%, against a bar of 9% and 24% for predicting no change"}}, "remarks": ["Tauc's line is fitted to the cells' mean r²SCAN spectrum of independent electrons, raised by that much, where α is 100,000 to 400,000 cm⁻¹."], "density_g_per_cm3": {"mean": 5.046, "standard_error": 0.037, "cells": 6}, "youngs_modulus_gpa": {"mean": 28.468, "standard_error": 1.265, "cells": 6}, "refractive_index": {"mean": 4.04, "standard_error": 0.048, "cells": 4}, "static_dielectric_constant": {"mean": 24.279, "standard_error": 1.832, "cells": 3}, "tauc_gap_ev": {"mean": 0.627, "standard_error": 0.043, "cells": 4}, "mean_coordination": {"mean": 2.943, "standard_error": 0.019, "cells": 6}, "mean_bond_length_angstrom": {"mean": 2.562, "standard_error": 0.008, "cells": 6}, "formation_energy_ev_per_atom": {"mean": -0.059, "standard_error": 0.003, "cells": 6}, "reuss_lower_bound_on_youngs_modulus_gpa": 27.237, "neighbours": {"Ge": {"Ge": {"number": 0.882, "median_distance_angstrom": 2.539}, "Se": {"number": 1.601, "median_distance_angstrom": 2.479}, "Te": {"number": 1.024, "median_distance_angstrom": 2.701}}, "Se": {"Ge": {"number": 2.401, "median_distance_angstrom": 2.479}}, "Te": {"Ge": {"number": 2.458, "median_distance_angstrom": 2.701}}}, "spectrum": {"note": "Near and below the gap it includes the defect states that so fast a quench leaves.", "photon_energy_ev": [0.1, 0.6, 1.1, 1.6, 2.1, 2.6, 3.1, 3.6], "epsilon_2": [0.0, 2.723, 5.007, 7.699, 9.933, 11.632, 13.125, 13.799]}, "notes_on_the_results": {"remarks": ["1 of the 6 melts showed Bragg peaks at first, and ended amorphous only when cooled again, faster.", "Cell 4 gave no response to a field. Its gap in r²SCAN is under 0.25 eV, which is too narrow for a finite field.", "HSE06's highest filled and lowest empty levels at Γ, which may be a defect's, lie 0.78, 0.81, 0.88, 0.54 eV apart in the cells. It puts the six levels on each side of the gap 0.32 eV further apart, on average, than r²SCAN does.", "The cells' own indices are 4.138, 3.944, 4.100, 3.996, and those cells' mean density is 5.095 g/cm³.", "These cells' mean spectrum absorbs at the index's wavelength (α is about 20,000 cm⁻¹), so that figure is the real part."]}, "run_times": ["melt and quench on a learned NEP in LAMMPS, and an anneal on PET-MAD-S 1.6, 6 runs (100 atoms): 723 to 1,436 s each on 4 vCPUs (AMD EPYC, Intel Xeon).", "r²SCAN+rVV10 relaxation in VASP, 6 runs (100 atoms): 403 to 737 s each on 16 vCPUs (AMD EPYC, Intel Xeon).", "r²SCAN response to a field in VASP, 3 runs (100 atoms): 1,287 to 2,384 s each on 16 vCPUs (AMD EPYC, Intel Xeon).", "r²SCAN+rVV10 force constants in VASP, 3 runs (100 atoms): 403 to 696 s each on 16 vCPUs (AMD EPYC).", "r²SCAN+rVV10 elastic constants in VASP, 6 runs (100 atoms): 512 to 1,371 s each on 16 vCPUs (AMD EPYC, Intel Xeon).", "HSE06 levels in VASP, 4 runs (100 atoms): 160 to 201 s each on 16 vCPUs (AMD EPYC, Intel Xeon).", "r²SCAN optical spectrum in VASP, 4 runs (100 atoms): 349 to 595 s each on 16 vCPUs (AMD EPYC, Intel Xeon).", "r²SCAN response to a field in VASP, with no result: 128 s on 16 vCPUs (Intel Xeon)."]}